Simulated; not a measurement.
{"subject": "ZnO with F on 6.25% of the O sites (2.6×10²¹ cm⁻³)", "series": ["Dopants on 6.25% of the O sites of ZnO (2.6×10²¹ cm⁻³)", "F on O in ZnO"], "host": {"name": "ZnO", "space_group": "P6_3mc", "conventional_vectors_ang": {"a": [3.235, 0.0, 0.0], "b": [-1.618, 2.802, 0.0], "c": [0.0, 0.0, 5.212]}, "about": "Its lattice was relaxed beforehand in our DFT code, with r²SCAN.", "conduction_edge_at": "Γ", "valence_edge_at": "Γ"}, "cell": {"about": "One neutral dopant in a periodic cell with the undoped lattice, so the dopants form an ordered array, all of them substitutional, with no pairs, clusters or compensating defects. It doesn't show whether so much can be dissolved, or how much of it would be active in a real sample. In particular, one neutral dopant can't form a negative DX centre by taking another's electron.", "formula": "Zn16O15F", "nearest_dopants_apart_ang": 6.5, "vectors_ang": [[6.471, 0.0, 0.0], [3.235, 5.604, 0.0], [0.0, 0.0, 10.423]]}, "structure": {"method": "r²SCAN in VASP 6.6.1 (our patched build), on a k-mesh of 4×4×4, shifted off Γ, with our own optimiser. PBEsol first relaxed 6 starts with no symmetry in a cell of 72 atoms: the dopant on its site, with its neighbours moved out or in, with a bond broken in either of two ways, and shaken. r²SCAN then relaxed the lowest few there, each with the symmetry that it nearly had, and the best once more with no symmetry and a bond stretched. The lowest, and up to three others that might be lower at this concentration, were then relaxed in this cell. A form with less symmetry is taken only if it's lower by about 0.03 eV. In r²SCAN, a dopant whose valence differs from the replaced atom's began with a moment, and unless one is given lost it, or was lower without it. A hybrid's own relaxation, which wasn't run, might trap a carrier that this leaves free.", "site": "O site, beside 4 Zn", "point_group": "3m", "keeps_the_site's_symmetry": true, "dopant's_move_ang": 0.02, "bonds_ang": ["Zn 2.116", "Zn 2.116", "Zn 2.116", "Zn 2.178"], "the_replaced_atom's_bonds_ang": ["Zn 1.971", "Zn 1.971", "Zn 1.971", "Zn 1.978"], "atoms_near_the_dopant_ang": ["F 0.000 0.000 0.000", "Zn -1.729 -0.998 0.702", "Zn 0.000 1.996 0.702", "Zn 1.728 -0.998 0.702", "Zn 0.000 0.000 -2.178", "O -1.627 -0.939 -2.579", "O 0.000 1.879 -2.579", "O 1.627 -0.939 -2.579", "O -1.613 -0.931 2.630", "O 0.000 1.863 2.630", "O 1.613 -0.931 2.630", "O 1.629 2.795 0.009", "O 3.235 0.013 0.009"]}, "lattice_strain": {"method": "r²SCAN in VASP 6.6.1 (our patched build): the doped cell's stress, less the undoped cell's and corrected for the plane waves' cutoff and the forces left on its atoms, over the host's stiffness. This is the strain that would free the cell, to first order, averaged over the dopant's orientations. It includes the free carriers' own effect. The bands below are at the undoped lattice, and the gap's further change is the undoped host's under this strain, in r²SCAN.", "known_error": "Against measured lattices, for 17 dopants in Si, Ge, diamond, GaAs, GaSb and two oxides, the median error in the strain over the dopants' density was 0.25 Å³, or 9%, with every sign right, which passed our check. In those oxides, Nb's in SrTiO₃ was 1% too large, and Sn's in In₂O₃ 37% too small. It has no layered host.", "mean_linear_strain_percent": 0.591, "by_axis_percent": {"across c": 0.538, "along c": 0.698}, "linear_strain_over_the_dopants'_density_ang3": 2.23, "gap's_further_change_eV": -0.028}, "bands": {"method": "Each method is a self-consistent run in VASP 6.6.1 (our patched build) on the structure above, with a Gaussian smearing of 0.08 eV and no spin–orbit coupling. Our own script unfolds its orbitals by projecting them on the host's Bloch states. A doped cell's band edge is where most of the weight of the host's edge state has gone, so the dopant's own states may lie in the gap beyond it. Where the dopant splits degenerate states, an edge or valley is the mean of those that fold onto one k-point of the cell. Changes are from the same cell with no dopant, and an edge's own shift is against the mean potential at the cores of the host's atoms beyond the dopant's neighbours. A share on an atom is that of the weight within all the atoms' spheres. Carriers count as free where over half of their orbital (or 35%, if that gives a whole number of them) lies on the host's few states nearest the edge, or nearly all on its nearest dozen, and the edge itself holds some. Two filled orbitals that share one such state evenly count as one. The plane waves reach 430 eV, with the PAW files F, O_GW and Zn_GW. The undoped host's Fermi surface for that many carriers comes from fine k-meshes of its primitive cell, in the same method, at 0 K, and gives the rigid bands' values. The unfolded band's shift and slope at one pair of k-points then give the values with the dopant, and those with the same carriers in a uniform background in its place. Those points lie away from the array's Bragg planes, on HSE06's surface for the nearest of 0.5, 1, 2 or 3 carriers in the cell. An ordered array also slows an orbital just by mixing in the host's states that it folds nearby, as a random alloy wouldn't. So the slope is divided by that which the same mixture of up to 14 of the nearest would have in the rigid bands. The Fermi level and the edges keep the array's repulsion between those states, except among nearly level ones, whose mean is taken. The optical mass is ne²/ε₀ωp², with ωp unscreened, so a measured plasma edge lies lower by about √ε∞. It has no enhancement by phonons. None of these functionals has the carriers' dynamical screening, which narrows a real doped crystal's gap, and only the hybrid has part of their exchange. The absorption edge is the lowest vertical transition that the carriers don't block, whether or not it's allowed, with no excitons or band tails. The band that holds no carriers is taken to shift as its edge does. The array folds host states near the conduction edge onto each other, and the dopant's self-consistent potential mixes them. The scattering potential is the root-mean-square matrix element between those that first become nearly level, about 1.05 eV from the edge and 0.60 Å⁻¹ apart, times the cell's volume. Where a second band is nearly level at the same wavevector, the mean includes the element with it too, which may be zero by symmetry. In the Born approximation the rate of scattering between them goes as its square. It isn't a mobility, and says nothing of scattering between other states. It's left out where the dopant mixes them strongly with further levels.", "known_error": "The masses missed our check against measured plasma energies: for 10 pairs of host and dopant, HSE06's median error was 32%, and the meta-GGAs' 19 to 34%. In HSE06, Mo in In₂O₃ got no mass, and counts as a miss. P in Ge was within 1%, Sn in In₂O₃ about 10% too light, C in GaAs 45% too heavy, and Nb in SrTiO₃ 65% too light. Two labs' masses for Al in ZnO themselves differ by a factor of 1.8. The rise of the absorption edge, or of the Fermi level over the valence edge, missed our check: for 10 donors in oxides and GaN, HSE06's was always above the measured one, by a median of 0.24 eV, or 82%, and the meta-GGAs' by 0.23 to 0.29 eV. It had the right order in 39 of the 41 pairs of one lab's samples that differ by over 0.05 eV. The gap's narrowing by carriers missed our check: for Si in β-Ga₂O₃ and Zn in GaAs, HSE06 gave only about 12% of that inferred from measurements, and the meta-GGAs about 5%. In our tests on F in ZnO and Al in Si, a cutoff of 620 eV with finer grids moved the meta-GGAs' change of gap, Fermi level and mass by at most 1%. For Al in 54 atoms of Si, a finer k-mesh moved HSE06's by 3%, 1% and under 1%. The array's shape matters. For 147 dopants in two shapes of cell, scaled to one concentration, r²SCAN's change of gap differed by a median of 0.012 eV (28% of it), and for one in ten by over 0.04 eV, or more than its own size. Between two shapes of cell, for 120 donors and acceptors in r²SCAN, the dopant's effect on the Fermi level differed by a median of 0.006 eV (2% of its depth), and for one in ten by over 0.04 eV (9%). Its effect on the mass differed by under 4% of the mass for nine in ten.", "HSE06, a screened hybrid": {"k_mesh": "3×3×3, through Γ", "spin": "It was run without spin.", "outcome": "Each dopant gives 1 free electron to the host's conduction band, or 2.6×10²¹ cm⁻³.", "undoped_gap_eV": 2.514, "gap_change_eV": -0.387, "conduction_edge": {"shift_eV": -0.424, "weight_kept_percent": 98, "on_the_dopant_percent": 1.7}, "valence_edge": {"shift_eV": -0.037, "weight_kept_percent": 84, "on_the_dopant_percent": 0.1}, "free_electrons": {"with_the_dopant": {"fermi_level_above_the_conduction_edge_eV": 1.795, "fermi_level_above_the_valence_edge_eV": 3.922, "absorption_edge's_rise_eV": 1.643, "optical_mass_in_electron_masses": 0.539, "unscreened_plasma_energy_eV": 2.6}, "undoped_in_a_uniform_background": {"gap_change_eV": -0.273, "fermi_level_above_the_conduction_edge_eV": 1.854, "absorption_edge's_rise_eV": 1.816, "optical_mass_in_electron_masses": 0.53, "unscreened_plasma_energy_eV": 2.62}, "undoped_with_rigid_bands": {"fermi_level_above_the_conduction_edge_eV": 1.76, "absorption_edge's_rise_eV": 1.995, "optical_mass_in_electron_masses": 0.55, "optical_mass_by_axis": {"across c": 0.557, "along c": 0.537}, "unscreened_plasma_energy_eV": 2.57, "states_at_the_fermi_level_per_eV_cm3": 3.1e+21}}, "band_at_the_fermi_surface": {"slope_over_the_undoped_band's": 1.02, "with_only_the_seven_nearest_put_down_to_the_array": 1.02, "with_the_array's_own_slowing": 1.01, "weight_kept_percent": 96, "on_the_dopant_percent": 2.6, "mostly_in_its_shell": "p", "on_the_replaced_atom_when_undoped_percent": 3.6}, "scattering_potential_for_electrons_eV_ang3": 49.0}, "r²SCAN, a meta-GGA": {"k_mesh": "6×6×6, shifted off Γ", "spin": "It was run without spin.", "outcome": "Each dopant gives 1 free electron to the host's conduction band, or 2.6×10²¹ cm⁻³.", "undoped_gap_eV": 1.232, "gap_change_eV": -0.181, "conduction_edge": {"shift_eV": -0.203, "weight_kept_percent": 98, "on_the_dopant_percent": 1.6}, "valence_edge": {"shift_eV": -0.022, "weight_kept_percent": 83, "on_the_dopant_percent": 0.1}, "free_electrons": {"with_the_dopant": {"fermi_level_above_the_conduction_edge_eV": 1.729, "fermi_level_above_the_valence_edge_eV": 2.781, "absorption_edge's_rise_eV": 1.773, "optical_mass_in_electron_masses": 0.594, "unscreened_plasma_energy_eV": 2.48}, "undoped_in_a_uniform_background": {"gap_change_eV": -0.057, "fermi_level_above_the_conduction_edge_eV": 1.785, "absorption_edge's_rise_eV": 1.954, "optical_mass_in_electron_masses": 0.583, "unscreened_plasma_energy_eV": 2.5}, "undoped_with_rigid_bands": {"fermi_level_above_the_conduction_edge_eV": 1.769, "absorption_edge's_rise_eV": 1.994, "optical_mass_in_electron_masses": 0.584, "optical_mass_by_axis": {"across c": 0.592, "along c": 0.57}, "unscreened_plasma_energy_eV": 2.5, "states_at_the_fermi_level_per_eV_cm3": 3.3e+21}, "rigid_bands'_change_with_spin_orbit_coupling": {"fermi_level's_depth_eV": 0.0, "optical_mass_percent": 0}}, "band_at_the_fermi_surface": {"slope_over_the_undoped_band's": 0.98, "with_only_the_seven_nearest_put_down_to_the_array": 0.98, "with_the_array's_own_slowing": 0.97, "weight_kept_percent": 96, "on_the_dopant_percent": 2.6, "mostly_in_its_shell": "p", "on_the_replaced_atom_when_undoped_percent": 3.7}, "scattering_potential_for_electrons_eV_ang3": 32.0}, "TASK, a meta-GGA made for band gaps": {"k_mesh": "6×6×6, shifted off Γ", "spin": "It was run without spin.", "outcome": "Each dopant gives 1 free electron to the host's conduction band, or 2.6×10²¹ cm⁻³.", "undoped_gap_eV": 2.068, "gap_change_eV": -0.259, "conduction_edge": {"shift_eV": -0.268, "weight_kept_percent": 98, "on_the_dopant_percent": 1.6}, "valence_edge": {"shift_eV": -0.01, "weight_kept_percent": 83, "on_the_dopant_percent": 0.1}, "free_electrons": {"with_the_dopant": {"fermi_level_above_the_conduction_edge_eV": 1.681, "fermi_level_above_the_valence_edge_eV": 3.49, "absorption_edge's_rise_eV": 1.654, "optical_mass_in_electron_masses": 0.567, "unscreened_plasma_energy_eV": 2.54}, "undoped_in_a_uniform_background": {"gap_change_eV": -0.145, "fermi_level_above_the_conduction_edge_eV": 1.741, "absorption_edge's_rise_eV": 1.827, "optical_mass_in_electron_masses": 0.556, "unscreened_plasma_energy_eV": 2.56}, "undoped_with_rigid_bands": {"fermi_level_above_the_conduction_edge_eV": 1.711, "absorption_edge's_rise_eV": 1.943, "optical_mass_in_electron_masses": 0.559, "optical_mass_by_axis": {"across c": 0.567, "along c": 0.545}, "unscreened_plasma_energy_eV": 2.55, "states_at_the_fermi_level_per_eV_cm3": 3.2e+21}}, "band_at_the_fermi_surface": {"slope_over_the_undoped_band's": 0.99, "with_only_the_seven_nearest_put_down_to_the_array": 0.98, "with_the_array's_own_slowing": 0.98, "weight_kept_percent": 96, "on_the_dopant_percent": 2.4, "mostly_in_its_shell": "p", "on_the_replaced_atom_when_undoped_percent": 3.6}, "scattering_potential_for_electrons_eV_ang3": 40.0}, "LAK, a meta-GGA made for gaps and bonding": {"k_mesh": "6×6×6, shifted off Γ", "spin": "It was run without spin.", "outcome": "Each dopant gives 1 free electron to the host's conduction band, or 2.6×10²¹ cm⁻³.", "undoped_gap_eV": 1.464, "gap_change_eV": -0.178, "conduction_edge": {"shift_eV": -0.201, "weight_kept_percent": 97, "on_the_dopant_percent": 1.6}, "valence_edge": {"shift_eV": -0.023, "weight_kept_percent": 83, "on_the_dopant_percent": 0.1}, "free_electrons": {"with_the_dopant": {"fermi_level_above_the_conduction_edge_eV": 1.693, "fermi_level_above_the_valence_edge_eV": 2.979, "absorption_edge's_rise_eV": 1.739, "optical_mass_in_electron_masses": 0.589, "unscreened_plasma_energy_eV": 2.49}, "undoped_in_a_uniform_background": {"gap_change_eV": -0.026, "fermi_level_above_the_conduction_edge_eV": 1.746, "absorption_edge's_rise_eV": 1.945, "optical_mass_in_electron_masses": 0.578, "unscreened_plasma_energy_eV": 2.51}, "undoped_with_rigid_bands": {"fermi_level_above_the_conduction_edge_eV": 1.737, "absorption_edge's_rise_eV": 1.962, "optical_mass_in_electron_masses": 0.579, "optical_mass_by_axis": {"across c": 0.585, "along c": 0.567}, "unscreened_plasma_energy_eV": 2.51, "states_at_the_fermi_level_per_eV_cm3": 3.3e+21}}, "band_at_the_fermi_surface": {"slope_over_the_undoped_band's": 0.98, "with_only_the_seven_nearest_put_down_to_the_array": 0.98, "with_the_array's_own_slowing": 0.97, "weight_kept_percent": 96, "on_the_dopant_percent": 2.6, "mostly_in_its_shell": "p", "on_the_replaced_atom_when_undoped_percent": 3.5}, "scattering_potential_for_electrons_eV_ang3": 39.0}, "agreement": "The methods agree on the number of free carriers. At the undoped lattice the gap narrows in HSE06, r²SCAN, TASK and LAK. Against the rigid bands', the optical mass changes by no more than 8% in HSE06, r²SCAN, TASK and LAK."}, "run_times": ["PBEsol relaxation of a doped cell in VASP, 6 runs (72 atoms): 435 to 1,218 s each on 8 vCPUs (AMD EPYC).", "r²SCAN relaxation of a doped cell in VASP, 3 runs (72 atoms): 1,158 to 2,745 s each on 32 vCPUs (AMD EPYC).", "r²SCAN relaxation of a doped cell in VASP (32 atoms): 5,195 s on 16 vCPUs (AMD EPYC).", "r²SCAN bands of the doped cell in VASP (32 atoms): 753 s on 16 vCPUs (AMD EPYC).", "r²SCAN stress of the doped cell in VASP (32 atoms): 994 s on 16 vCPUs (AMD EPYC).", "r²SCAN stress of the undoped cell in VASP (32 atoms): 1,227 s on 16 vCPUs (AMD EPYC).", "r²SCAN bands of the undoped cell in VASP (32 atoms): 494 s on 16 vCPUs (AMD EPYC).", "r²SCAN bands of the undoped cell with carriers in a uniform background in VASP (32 atoms): 445 s on 16 vCPUs (AMD EPYC).", "TASK bands of the doped cell in VASP (32 atoms): 1,404 s on 16 vCPUs (AMD EPYC).", "TASK bands of the undoped cell in VASP (32 atoms): 482 s on 16 vCPUs (AMD EPYC).", "TASK bands of the undoped cell with carriers in a uniform background in VASP (32 atoms): 405 s on 16 vCPUs (Intel Xeon).", "LAK bands of the doped cell in VASP (32 atoms): 561 s on 16 vCPUs (AMD EPYC).", "LAK bands of the undoped cell in VASP (32 atoms): 256 s on 16 vCPUs (AMD EPYC).", "LAK bands of the undoped cell with carriers in a uniform background in VASP (32 atoms): 278 s on 16 vCPUs (AMD EPYC).", "HSE06 bands of the doped cell in VASP (32 atoms): 3,357 s on 32 vCPUs (AMD EPYC).", "HSE06 bands of the undoped cell in VASP (32 atoms): 2,194 s on 32 vCPUs (Intel Xeon).", "HSE06 bands of the undoped cell with carriers in a uniform background in VASP (32 atoms): 1,983 s on 32 vCPUs (AMD EPYC)."]}